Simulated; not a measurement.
{"formula": "Ag2SnTeO6", "space_group": "C2/m", "property": "Mössbauer parameters", "of": {"nucleus": "119Sn"}, "method": {"name": "r²SCAN", "program": "dft", "known_error": "In our tests its isomer shifts missed 27 measured ones by 0.12 mm/s on average, and its splittings were typically a quarter off, and too large for tin(II)."}, "notes": ["The parameters are for atoms at rest. Velocities are for the γ ray of 23.87 keV. The splitting has the sign of eQVzz, for the excited level's tabulated quadrupole moment Q of −132 mb (Stone, IAEA, INDC(NDS)-0833, 2021).", "The isomer shift is against CaSnO₃ or SnO₂, from the density at the nucleus by a straight line that is fitted to the measured shifts of 27 sites. How well it ranks similar crystals hasn't been tested.", "Spin–orbit coupling is left out, which can move the gradients at and beside Sn and Te. In our tests it moved some heavy elements' by next to nothing, and Bi's in Bi₂Se₃ by over half.", "The remaining notes are on the crystal's structure and ground state.", "The ground state's two gaps alone don't show whether spin–orbit coupling has inverted the bands.", "r²SCAN puts Cu's and Ag's filled d levels too high, so such a compound's gap is typically 0.8 to 1.5 eV too narrow, and can close."], "values": {"sites": {"Sn": {"isomer_shift_mm_per_s": 0.07, "quadrupole_splitting_mm_per_s": 0.06, "Vzz_1e21_V_per_m2": -0.71, "asymmetry": 0.79, "Vzz_axis": "towards a neighbouring O"}}}, "structure": {"cell": {"a": 9.525, "b": 5.589, "c": 5.535, "beta": 125.44}, "sites": [["Ag", "4i", 0.2501, 0, 0.7432], ["Sn", "2a", 0, 0, 0], ["Te", "2d", 0, 0.5, 0.5], ["O", "4i", 0.2589, 0, 0.164], ["O", "8j", 0.0507, 0.2573, 0.311]], "relaxed_in": "r²SCAN", "starting_structure": "a calculated one from the Open Quantum Materials Database"}, "ground_state": {"method": "r²SCAN", "program": "dft", "energy_above_hull_meV_per_atom": 71, "magnetic_order": "none"}, "notes_on_the_results": {"notes": ["By Löwdin's projections, Sn's valence shell holds 0.82 s and 1.50 p electrons, of which the p orbital along the axis of Vzz holds 0.50 electrons, and the two across it 0.50 each on average. These counts move charge from anions to cations, so they compare only between sites with like neighbours, and to about 0.03 electron. In our tests an imbalance of under 0.2 electron followed the gradient poorly. In a few test crystals an s electron was worth about +3.6 mm/s of shift, and a p electron −0.4.", "The remaining notes are on the crystal's structure and ground state.", "The crystal's relaxation began in space group P2_1/c with 20 atoms in the primitive cell, and ended within 0.03 Å of the higher symmetry of space group C2/m."]}, "run_times": {"this_property": ["r²SCAN single point with electric field gradients, 2 runs (10 atoms): 17 s (1,536 k-points) and 28 s (15×15×15 k-mesh) on 16 vCPUs.", "r²SCAN single point (10 atoms, 9×9×9 k-mesh): 13 s on 16 vCPUs (AMD EPYC).", "Together these used 15 vCPU-minutes."]}}